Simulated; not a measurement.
{"formula": "WB4", "space_group": "P6_3/mmc", "property": "electric field gradients and quadrupole couplings", "method": {"name": "r²SCAN", "program": "dft", "known_error": "In our tests on 74 crystals, 83 quadrupole couplings of various elements lay typically 10% from the measured ones, and within 25% four times in five, though small ones can be far off."}, "notes": ["The gradients are for atoms at rest. Vzz is the tensor's principal value of largest size. A coupling is the size of eQVzz/h, for the isotope's tabulated quadrupole moment Q (Stone, IAEA, INDC(NDS)-0833, 2021). A site's number counts its element's sites in the structure's order.", "Spin–orbit coupling is left out, which can move the gradients at and beside W. In our tests it moved some heavy elements' by next to nothing, and Bi's in Bi₂Se₃ by over half.", "We haven't compared a gradient at W with measurement, so the known error doesn't cover it."], "caution": "Some of these results are doubtful; see the notes after them.", "values": {"sites": {"W": {"Vzz_1e21_V_per_m2": -14.6, "asymmetry": 0.0}, "B1": {"Vzz_1e21_V_per_m2": -1.01, "asymmetry": 0.0, "Vzz_axis": "along c (towards a neighbouring B)", "isotope": "11B", "quadrupole_coupling_size_MHz": 0.987, "highest_NQR_line_MHz": 0.494}, "B2": {"Vzz_1e21_V_per_m2": -0.35, "asymmetry": 0.0, "Vzz_axis": "along c (towards a neighbouring B)", "isotope": "11B", "quadrupole_coupling_size_MHz": 0.34, "highest_NQR_line_MHz": 0.17}}}, "structure": {"cell": {"a": 2.951, "c": 10.953}, "sites": [["W", "2c", "1/3", "2/3", 0.25], ["B", "4f", "1/3", "2/3", 0.0458], ["B", "4f", "1/3", "2/3", 0.6112]], "relaxed_in": "r²SCAN", "starting_structure": "a calculated one from the Open Quantum Materials Database"}, "ground_state": {"method": "r²SCAN", "program": "dft", "energy_above_hull_meV_per_atom": 8, "magnetic_order": "none"}, "notes_on_the_results": {"notes": ["By Löwdin's projections, B1's p orbital along the axis of Vzz holds 0.88 electrons, and the two across it 0.72 each on average; B2's p orbital along the axis of Vzz holds 0.92 electrons, and the two across it 0.82 each on average. These counts move charge from anions to cations, so they compare only between sites with like neighbours, and to about 0.03 electron. In our tests an imbalance of under 0.2 electron followed the gradient poorly.", "At W, a coarser mesh of k-points may change the gradient by up to a quarter, or by 0.04 × 10²¹ V/m² where it is small.", "The remaining notes are on the crystal's structure and ground state.", "Learned potentials relaxed some other structures of this formula and put them higher, and DFT didn't calculate them, so one may still be lower."]}, "run_times": {"this_property": ["r²SCAN single point with electric field gradients (10 atoms, 6,272 k-points): 6 s on 16 vCPUs (AMD EPYC).", "r²SCAN single point with electric field gradients (10 atoms, 2,904 k-points): 9 s on 4 vCPUs (AMD EPYC).", "r²SCAN single point (10 atoms, 1,445 k-points): 7 s on 4 vCPUs (AMD EPYC).", "Together these used 2.7 vCPU-minutes."]}}